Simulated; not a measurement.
{"material": "amorphous Si₆₉Ca₂₂Al₉ oxynitride with 62% N", "family": "silicate glasses and oxynitrides", "design": {"base": "Si", "second": "Ca", "second_percent": 22, "third": "Al", "third_percent": 9, "fourth": null, "fourth_percent": 0, "nitrogen": 62}, "nominal_atomic_percent": {"Al": 3.87, "Ca": 9.46, "N": 35.33, "O": 21.65, "Si": 29.68}, "method": "One cell of this glass, which learned potentials quenched from the melt and DFT then relaxed. One cell's values scatter about the glass's. Springs kept the hot anions from pairing. So fast a quench leaves more disorder than a real glass has, and the composition may really crystallise or unmix. VASP then calculated the cells in r²SCAN+rVV10 at one k-point, without spin. A cell counts as relaxed if no force is over 0.15 eV/Å. A learned potential proposes how the ions follow a strain or a field, and directions in which it slides are pinned. That can leave one cell's modulus a fifth too high. The moduli are Voigt's averages, an upper bound. Neighbours are counted within 1.32 times the cation's usual distance to its three nearest anions, and their means are over the cations. The mean bond length averages each kind of bond's median. The formation energy is from the elements' crystals and molecules, whose runs had their own cutoff and k-meshes, with no correction. The electrons' responses are plain r²SCAN's. The spectrum is of independent electrons on a finer mesh, with the empty bands raised by HSE06's shift. Tauc's line is fitted where α is 30,000 to 200,000 per cm, and no gap is given where it ends well below the cells' lowest transitions. The index is at 633 nm, from ε∞ in a finite field, with that spectrum's dispersion.", "check_against_measurements": {"summary": "Against measurements on dense films and bulk glasses of oxides and oxynitrides, this method's mean error, and its root-mean-square error in a change, were: density 1% low and 5% (45 cases); Young's modulus 18% low and 21% (29 cases); index 1% high and 3% (34 cases); dielectric constant κ 3% low and 37% (76 cases); Tauc gap 13% low and 23% (31 cases, and 1 with no value). Over amorphous materials of all sorts, they were 1% high and 2% for 50 bond lengths, and 1% high and 13% for 53 coordination numbers. No formation energy or thermal conductivity was compared.", "properties": {"density": {"bar": "met", "least_change_taken_as_resolved": "12%"}, "Young's modulus": {"bar": "missed, with an error in a change of 21% (23% among films), against a bar of 11% and 64% for predicting no change", "least_change_taken_as_resolved": "26%"}, "refractive index": {"bar": "missed, with an error in a change of 4.1% among films, against a bar of 3.5% and 19% for predicting no change", "least_change_taken_as_resolved": "7%"}, "dielectric constant κ": {"bar": "missed, with an error in a change of 37% (45% among films), against a bar of 15% and 90% for predicting no change", "least_change_taken_as_resolved": "45%"}, "Tauc gap": {"bar": "missed, with an error in a change of 23%, against a bar of 9% and 39% for predicting no change", "least_change_taken_as_resolved": "26%"}, "mean bond length": {"bar": "missed, with an error in a change of 2.7% among films, against a bar of 2% and 22% for predicting no change", "least_change_taken_as_resolved": "4%"}, "mean coordination number": {"bar": "missed, with an error in a change of 13% (15% among films), against a bar of 10% and 69% for predicting no change", "least_change_taken_as_resolved": "17%"}}}, "atoms_in_the_cell": {"Al": 4, "Ca": 10, "N": 36, "O": 22, "Si": 30}, "density_g_per_cm3": 3.061, "youngs_modulus_gpa": 170.003, "mean_coordination": 4.705, "mean_bond_length_angstrom": 1.996, "formation_energy_ev_per_atom": -1.892, "bulk_modulus_gpa": 119.021, "shear_modulus_gpa": 67.358, "failures": [], "structure_from_the_learned_potential": {"cubic_cell_side_angstrom": 10.631, "positions_angstrom": {"Al": [[2.168, 8.106, 9.751], [1.11, 10.614, 5.628], [8.584, 2.77, 9.886], [6.286, 1.052, 10.156]], "Ca": [[1.117, 3.211, 0.491], [7.19, 8.783, 8.487], [2.141, 2.232, 3.561], [2.172, 8.888, 1.816], [3.765, 7.823, 6.657], [5.781, 2.458, 4.674], [10.631, 5.799, 3.029], [4.112, 6.013, 3.439], [10.361, 6.122, 9.795], [9.404, 3.919, 5.726]], "N": [[2.953, 9.909, 9.696], [10.307, 5.824, 7.356], [5.075, 2.468, 10.195], [7.363, 6.409, 7.661], [3.439, 4.245, 5.103], [9.556, 1.224, 10.295], [5.836, 7.404, 5.372], [9.867, 10.538, 5.003], [7.887, 1.95, 5.898], [1.828, 1.478, 6.474], [8.928, 9.165, 9.937], [6.553, 0.41, 1.164], [9.93, 2.578, 7.773], [0.458, 8.12, 3.562], [8.026, 2.965, 1.225], [3.282, 8.44, 4.076], [3.904, 0.776, 4.792], [3.476, 7.249, 0.267], [8.816, 10.623, 7.661], [10.551, 2.076, 2.259], [1.438, 8.871, 6.163], [5.483, 2.75, 2.42], [1.66, 6.45, 5.51], [4.577, 2.556, 7.126], [7.571, 9.747, 5.406], [0.711, 8.046, 0.206], [7.258, 2.071, 8.745], [6.021, 8.25, 1.072], [9.952, 9.949, 1.897], [2.096, 4.964, 9.972], [5.756, 9.656, 3.569], [8.202, 4.671, 9.854], [9.591, 8.114, 6.763], [4.868, 8.221, 8.779], [1.847, 7.06, 8.216], [7.923, 1.485, 3.314]], "O": [[7.26, 5.699, 1.753], [9.908, 4.852, 1.087], [0.573, 10.338, 8.761], [2.954, 2.687, 1.498], [2.165, 5.682, 2.1], [1.289, 0.57, 0.603], [4.008, 10.216, 2.106], [5.896, 4.363, 8.373], [3.79, 5.384, 7.546], [5.741, 10.551, 9.026], [4.349, 4.809, 1.027], [1.351, 10.627, 3.785], [7.568, 7.825, 3.326], [8.899, 7.446, 1.213], [5.875, 4.707, 5.871], [8.237, 5.961, 5.46], [8.993, 4.053, 3.54], [6.132, 6.329, 10.058], [3.957, 10.398, 7.249], [0.782, 3.969, 4.686], [1.69, 4.104, 7.308], [1.754, 1.997, 9.093]], "Si": [[2.956, 5.658, 0.667], [9.618, 10.471, 9.193], [0.999, 2.452, 7.657], [6.679, 8.6, 4.486], [8.453, 1.668, 7.454], [6.679, 6.139, 6.027], [1.879, 4.741, 5.54], [4.081, 9.972, 3.846], [8.28, 4.682, 0.958], [3.572, 1.154, 6.416], [2.339, 5.402, 8.386], [9.849, 8.67, 0.63], [9.053, 9.602, 6.273], [1.734, 8.023, 4.685], [4.334, 9.817, 8.751], [1.725, 0.416, 9.668], [5.594, 2.799, 8.61], [10.587, 9.724, 3.479], [8.927, 6.567, 6.888], [4.388, 4.222, 6.504], [9.078, 2.706, 2.703], [10.351, 0.818, 1.159], [7.378, 7.347, 1.789], [6.939, 5.418, 9.012], [4.459, 3.124, 1.104], [8.205, 0.701, 4.794], [6.827, 1.864, 2.019], [0.696, 7.315, 6.897], [5.062, 7.527, 10.337], [5.642, 9.789, 1.867]]}}, "structure_relaxed_by_dft": {"cubic_cell_side_angstrom": 10.62, "positions_angstrom": {"Al": [[2.159, 8.1, 9.741], [1.128, 10.597, 5.614], [8.556, 2.768, 9.907], [6.274, 1.051, 10.138]], "Ca": [[1.096, 3.204, 0.478], [7.187, 8.784, 8.481], [2.134, 2.22, 3.542], [2.176, 8.882, 1.818], [3.766, 7.809, 6.651], [5.769, 2.48, 4.668], [10.614, 5.801, 3.021], [4.122, 5.981, 3.407], [10.355, 6.115, 9.794], [9.4, 3.919, 5.717]], "N": [[2.951, 9.897, 9.686], [10.311, 5.805, 7.35], [5.065, 2.472, 10.189], [7.36, 6.402, 7.649], [3.455, 4.235, 5.093], [9.541, 1.228, 10.291], [5.828, 7.395, 5.358], [9.866, 10.531, 5.002], [7.87, 1.952, 5.895], [1.835, 1.477, 6.459], [8.925, 9.145, 9.933], [6.548, 0.416, 1.156], [9.928, 2.566, 7.737], [0.46, 8.104, 3.555], [8.005, 2.965, 1.231], [3.292, 8.416, 4.057], [3.899, 0.776, 4.781], [3.465, 7.241, 0.268], [8.795, 10.614, 7.667], [10.531, 2.075, 2.268], [1.453, 8.854, 6.146], [5.455, 2.749, 2.425], [1.67, 6.435, 5.506], [4.578, 2.554, 7.117], [7.567, 9.733, 5.412], [0.711, 8.023, 0.221], [7.246, 2.075, 8.74], [6.01, 8.24, 1.078], [9.923, 9.932, 1.901], [2.091, 4.952, 9.961], [5.756, 9.658, 3.569], [8.188, 4.673, 9.845], [9.598, 8.109, 6.769], [4.867, 8.208, 8.762], [1.847, 7.061, 8.212], [7.901, 1.487, 3.317]], "O": [[7.241, 5.69, 1.765], [9.899, 4.838, 1.088], [0.566, 10.33, 8.752], [2.93, 2.688, 1.483], [2.155, 5.667, 2.107], [1.277, 0.565, 0.607], [4.003, 10.203, 2.098], [5.888, 4.367, 8.356], [3.787, 5.389, 7.533], [5.74, 10.538, 9.009], [4.338, 4.808, 1.036], [1.361, 10.602, 3.768], [7.569, 7.827, 3.324], [8.892, 7.418, 1.212], [5.885, 4.705, 5.856], [8.249, 5.974, 5.446], [8.977, 4.058, 3.543], [6.119, 6.326, 10.05], [3.956, 10.384, 7.234], [0.79, 3.948, 4.673], [1.698, 4.101, 7.292], [1.754, 1.995, 9.078]], "Si": [[2.943, 5.653, 0.666], [9.602, 10.464, 9.192], [1.003, 2.449, 7.632], [6.675, 8.597, 4.484], [8.441, 1.674, 7.45], [6.686, 6.139, 6.01], [1.89, 4.728, 5.521], [4.08, 9.957, 3.841], [8.264, 4.683, 0.963], [3.577, 1.155, 6.405], [2.333, 5.4, 8.376], [9.839, 8.651, 0.643], [9.051, 9.597, 6.279], [1.744, 8.001, 4.67], [4.329, 9.803, 8.738], [1.723, 0.415, 9.66], [5.586, 2.804, 8.603], [10.572, 9.705, 3.479], [8.934, 6.56, 6.892], [4.397, 4.223, 6.503], [9.057, 2.71, 2.706], [10.33, 0.816, 1.17], [7.364, 7.34, 1.791], [6.931, 5.426, 9.003], [4.441, 3.121, 1.103], [8.191, 0.702, 4.795], [6.804, 1.867, 2.024], [0.706, 7.313, 6.885], [5.048, 7.523, 10.327], [5.641, 9.787, 1.867]]}}, "run_times": ["melt and quench on the learned potential PET-MAD-S 1.6 (with VASP's single points, to correct its pressure), 6 runs (100 to 103 atoms): 6,714 to 6,838 s each on 4 vCPUs (AMD EPYC).", "r²SCAN+rVV10 relaxation in VASP, 6 runs (100 to 103 atoms): 197 to 444 s each on 16 vCPUs (AMD EPYC, Intel Xeon).", "r²SCAN response to a field in VASP, 4 runs (100 to 103 atoms): 887 to 1,720 s each on 16 vCPUs (AMD EPYC, Intel Xeon).", "r²SCAN+rVV10 force constants in VASP, 4 runs (100 to 103 atoms): 530 to 609 s each on 16 vCPUs (AMD EPYC, Intel Xeon).", "r²SCAN+rVV10 elastic constants in VASP, 6 runs (100 to 103 atoms): 636 to 1,158 s each on 16 vCPUs (AMD EPYC, Intel Xeon).", "HSE06 levels in VASP, 4 runs (100 to 103 atoms): 143 to 182 s each on 16 vCPUs (AMD EPYC, Intel Xeon).", "r²SCAN optical spectrum in VASP, 4 runs (100 to 103 atoms): 418 to 652 s each on 16 vCPUs (AMD EPYC, Intel Xeon)."]}